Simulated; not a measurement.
{"material": "amorphous SiO₂/largely crystalline HfO₂ with an oxide layer of 50% C and 50% Y", "family": "dipole layers between amorphous silica and largely crystalline hafnia", "design": {"dopant": "Y", "codopant": "C", "share": 50}, "added_cations_1e14_per_cm2": {"C": 3.63, "Y": 3.63}, "method": "Learned potentials made this structure. NEP89 quenched the two films, and PET-MAD relaxed them, and then, with every mass set to 25 u, melted the middle of the stack at 5000 K, held it at 3200 K for 4.5 ps, cooled it to 1400 K in 9 ps and then to 100 K, and relaxed it. r²SCAN at 500 eV (PAW, Γ point, dipole correction) then relaxed it for up to 12 steps, towards 0.12 eV/Å. Atoms tagged 0 stayed where the potentials put them, and those tagged 2 moved as one body. The undoped stacks' and crystalline oxides' values were calculated beforehand in the DFT code, with the same PAW files. A threshold shift is the vacuum step of a blank, which is the same stack with a layer of HfO₂, less this stack's. In trials with C alone, no chain of bonds joined the silica to the hafnia in 12 of 16 cells. The shift of such a cell is that of two separate faces with the oxide between them, and not of a bonded gate stack. About half of the carbon was free CO₂.", "check_against_measurements": "This method missed its check: for six elements, differences between mean shifts were 0.32 V off, where 0.25 was allowed and predicting no change gives 0.44. That supports a large change's direction, and not its size. The other quantities are unchecked. No measured shift was compared for C. Measured with Y alone, in other stacks: −0.14 V for 0.1 nm of its oxide, and −0.22 V for 0.7 nm (Zheng et al., IEEE Transactions on Electron Devices, 2022).", "limits": "There is no silicon channel, gate metal or fixed charge, and the layer was put at the interface by hand. The potentials have no explicit long-range electrostatics. PET-MAD's energies favour large dipoles more than r²SCAN's do, so it probably exaggerates differences between layers. The slab's free faces can set its gap. The melt's height is fixed by an assumed volume for each oxide, which the added thickness mostly repeats.", "note": "This is one small glass. Its step scatters from glass to glass by 0.6 to 1.2 V, depending on the layer, so only the mean of many is a prediction. A state's shares are as the DFT code divides it among the atoms, and another division would give other shares.", "zero_of_the_shifts": "The blank only adds HfO₂ to HfO₂, which should shift nothing, yet its vacuum step lies 0.26 ± 0.05 V from that of the stack with no layer, for an unknown cause. So the zero of these shifts is unsure by about that much, and those from the blank were mostly more negative than the measured ones.", "threshold_shift_of_all_cells_V": {"mean": -0.481, "standard_error": 0.088, "cells": 124, "mean_from_the_stack_with_no_layer": -0.215}, "r2SCAN": {"vacuum_step_hafnia_less_silica_eV": -2.924, "slab_gap_eV": 2.788, "highest_filled_state_shares": {"O": 0.96, "Si": 0.02, "Hf": 0.0, "Y": 0.0, "C": 0.02}, "lowest_empty_state_shares": {"O": 0.4, "Si": 0.0, "Hf": 0.6, "Y": 0.0, "C": 0.0}, "threshold_shift_V": 1.247, "largest_force_left_eV_per_angstrom": 0.387, "dopants": {"C": {"effective_coordination_number": 2.43, "oxygen_bond_angstrom": 1.222, "share_of_its_oxygens_on_Si": 0.2, "share_of_its_oxygens_on_Hf": 0.2}, "Y": {"effective_coordination_number": 5.15, "oxygen_bond_angstrom": 2.259, "share_of_its_oxygens_on_Si": 0.16, "share_of_its_oxygens_on_Hf": 0.68}}, "Si_O_Si_bridges": 46, "oxygens_on_one_Si": 5, "O_O_bonds": 0}, "structure_from_the_learned_potentials": {"cell_angstrom": [10.5, 10.5, 30.0], "elements": "O O O O Si O O Si Si Si O O Si O O O O Si Si O O O O O Si Si O Si O O O O O Si Si Si O Si Si Si Si O O O O O O Si O O O O O O O O O O Si Si Si O O Si O O Si O O O Si O O O Hf O O Hf O O O Hf O O Hf O Hf Hf O O O O Hf Hf Hf O O O Hf Hf O O O O O O O Hf Hf Hf Hf O O Hf Hf O O O O Hf O O Hf Hf O Hf O Hf O O O Hf O O O O O O Hf O O O O O O Y O O O O O C O O O O O Y O O C C C Y Y O", "tags": "0100101111100111011011101001101010000000011100100110101000010000011011102121121212222122211211122112222222111111122211111211211212121212222212111111111111111111111111", "positions_angstrom": [[6.782, 2.084, 7.592], [8.872, 8.724, 10.796], [2.41, 1.189, 8.389], [6.141, 0.869, 5.352], [10.144, 6.201, 13.818], [6.708, 7.78, 6.62], [5.668, 7.356, 12.469], [0.006, 0.994, 11.588], [9.957, 4.879, 9.789], [6.125, 8.758, 13.122], [2.535, 3.574, 12.341], [4.824, 8.987, 5.473], [7.979, 6.825, 7.038], [4.867, 2.224, 12.075], [4.728, 6.133, 9.971], [9.602, 6.307, 10.452], [10.348, 5.186, 8.274], [2.499, 0.326, 9.788], [8.45, 7.363, 9.985], [9.706, 1.882, 7.994], [1.445, 0.81, 10.892], [7.819, 9.01, 13.278], [8.554, 4.012, 9.882], [5.014, 4.557, 7.789], [5.198, 0.826, 11.282], [10.426, 5.354, 6.658], [1.465, 5.712, 6.206], [0.931, 3.758, 12.131], [2.177, 9.298, 9.381], [2.702, 5.34, 8.484], [0.653, 4.136, 10.57], [10.083, 3.88, 6.102], [0.184, 2.337, 12.474], [9.359, 0.531, 8.828], [7.016, 2.098, 5.979], [4.957, 0.007, 6.08], [5.346, 5.989, 5.53], [6.513, 0.741, 8.449], [1.21, 9.049, 8.112], [5.143, 7.518, 6.14], [9.977, 2.309, 6.448], [7.014, 6.948, 10.507], [10.05, 10.256, 12.562], [0.29, 4.947, 13.017], [9.336, 6.486, 6.163], [7.905, 10.429, 8.467], [3.891, 0.289, 10.536], [2.366, 6.455, 7.357], [0.948, 1.643, 6.113], [5.674, 10.139, 12.325], [6.208, 1.067, 10.019], [7.331, 5.355, 7.228], [10.018, 7.584, 12.933], [8.602, 1.874, 5.639], [3.937, 3.628, 10.09], [1.222, 7.476, 7.902], [6.362, 3.542, 5.579], [3.753, 7.246, 7.003], [2.174, 0.802, 6.793], [5.762, 6.072, 11.272], [5.979, 4.816, 6.508], [10.334, 9.829, 8.388], [5.356, 10.391, 7.678], [4.13, 4.898, 9.105], [1.809, 9.721, 6.765], [2.002, 3.396, 15.456], [4.059, 3.644, 11.728], [3.577, 0.885, 5.972], [9.436, 1.009, 10.372], [4.758, 5.014, 12.255], [9.224, 8.862, 12.369], [8.545, 7.534, 8.358], [7.662, 5.6, 22.822], [9.468, 5.675, 17.266], [2.41, 6.719, 23.118], [4.237, 4.662, 18.854], [0.814, 1.841, 19.017], [9.412, 1.467, 23.119], [7.667, 7.077, 19.078], [7.66, 8.126, 22.629], [0.04, 9.552, 15.544], [4.16, 4.135, 24.218], [4.152, 2.878, 22.635], [5.91, 8.091, 24.581], [2.41, 1.47, 23.12], [6.298, 9.984, 17.341], [5.912, 6.717, 23.113], [4.159, 9.384, 24.216], [2.413, 5.285, 24.648], [1.669, 4.48, 17.472], [2.517, 7.053, 20.787], [0.657, 8.125, 22.632], [5.958, 5.72, 19.252], [2.358, 0.447, 19.276], [4.112, 3.194, 20.424], [5.913, 5.283, 24.642], [0.658, 2.876, 22.637], [6.036, 9.54, 20.355], [5.73, 0.533, 18.993], [5.911, 1.468, 23.118], [9.411, 2.84, 24.59], [2.408, 8.092, 24.588], [5.91, 0.032, 24.645], [2.411, 0.034, 24.646], [4.16, 0.353, 22.826], [7.66, 2.876, 22.634], [5.872, 4.244, 20.734], [9.242, 5.771, 19.25], [7.578, 2.999, 20.45], [0.706, 3.033, 20.601], [4.162, 8.486, 20.545], [9.279, 9.425, 20.353], [2.393, 9.579, 20.801], [0.66, 9.381, 24.217], [7.661, 9.38, 24.215], [9.411, 0.03, 24.646], [4.076, 1.785, 18.92], [2.227, 4.301, 20.278], [5.911, 6.99, 21.012], [7.655, 8.315, 20.623], [9.424, 6.981, 21.005], [7.661, 0.351, 22.828], [2.689, 6.031, 18.935], [7.919, 6.2, 16.18], [9.41, 8.089, 24.584], [0.652, 8.332, 20.448], [9.591, 4.203, 20.41], [7.662, 4.134, 24.214], [5.846, 1.736, 20.906], [9.41, 5.283, 24.644], [4.437, 7.204, 19.021], [0.661, 4.132, 24.221], [2.466, 1.74, 20.984], [5.91, 2.843, 24.586], [0.824, 9.578, 18.824], [0.661, 0.349, 22.827], [0.663, 5.598, 22.828], [2.409, 2.842, 24.591], [9.413, 6.717, 23.115], [4.152, 8.128, 22.632], [9.361, 1.756, 20.964], [4.16, 5.602, 22.827], [3.973, 9.727, 18.757], [0.616, 6.786, 19.026], [1.278, 0.58, 16.619], [0.51, 7.64, 16.738], [6.649, 4.583, 10.859], [8.231, 3.586, 12.073], [6.056, 6.374, 17.056], [5.79, 8.824, 14.748], [7.051, 1.7, 14.739], [7.814, 4.052, 11.035], [7.498, 1.602, 18.93], [2.67, 7.19, 17.237], [7.58, 4.483, 18.937], [9.497, 0.615, 16.698], [6.782, 3.897, 15.404], [4.778, 8.172, 16.925], [0.624, 6.505, 15.05], [8.516, 8.015, 16.389], [1.835, 3.943, 16.445], [6.928, 2.811, 15.043], [0.189, 0.107, 16.269], [7.78, 9.8, 15.604], [9.52, 0.614, 18.976], [8.632, 5.862, 14.377]]}, "structure_after_r2SCAN": {"cell_angstrom": [10.5, 10.5, 30.0], "elements": "O O O O Si O O Si Si Si O O Si O O O O Si Si O O O O O Si Si O Si O O O O O Si Si Si O Si Si Si Si O O O O O O Si O O O O O O O O O O Si Si Si O O Si O O Si O O O Si O O O Hf O O Hf O O O Hf O O Hf O Hf Hf O O O O Hf Hf Hf O O O Hf Hf O O O O O O O Hf Hf Hf Hf O O Hf Hf O O O O Hf O O Hf Hf O Hf O Hf O O O Hf O O O O O O Hf O O O O O O Y O O O O O C O O O O O Y O O C C C Y Y O", "tags": "0100101111100111011011101001101010000000011100100110101000010000011011102121121212222122211211122112222222111111122211111211211212121212222212111111111111111111111111", "positions_angstrom": [[6.782, 2.084, 7.592], [9.086, 8.736, 10.641], [2.41, 1.189, 8.389], [6.141, 0.869, 5.352], [10.441, 6.329, 13.596], [6.708, 7.78, 6.62], [5.674, 7.327, 12.506], [0.034, 1.06, 11.554], [9.97, 4.826, 9.777], [6.266, 8.756, 12.952], [2.64, 3.593, 12.287], [4.824, 8.987, 5.473], [7.979, 6.825, 7.038], [4.917, 2.193, 12.078], [4.737, 6.142, 9.968], [9.45, 6.198, 10.463], [10.348, 5.186, 8.274], [2.513, 0.321, 9.775], [8.448, 7.384, 9.96], [9.706, 1.882, 7.994], [1.47, 0.828, 10.884], [7.956, 8.936, 13.036], [8.728, 3.772, 10.055], [5.014, 4.557, 7.789], [5.228, 0.829, 11.234], [10.426, 5.354, 6.658], [1.465, 5.712, 6.206], [1.055, 3.786, 12.01], [2.177, 9.295, 9.386], [2.702, 5.34, 8.484], [0.784, 4.172, 10.46], [10.083, 3.88, 6.102], [0.218, 2.426, 12.396], [9.359, 0.531, 8.828], [7.016, 2.098, 5.979], [4.957, 0.007, 6.08], [5.346, 5.989, 5.53], [6.513, 0.741, 8.449], [1.21, 9.049, 8.112], [5.143, 7.518, 6.14], [9.977, 2.309, 6.448], [6.966, 7.253, 10.535], [10.057, 10.349, 12.575], [0.405, 4.991, 12.846], [9.336, 6.486, 6.163], [7.905, 10.429, 8.467], [3.905, 0.291, 10.529], [2.366, 6.455, 7.357], [0.948, 1.643, 6.113], [5.78, 10.126, 12.205], [6.222, 1.123, 9.996], [7.331, 5.355, 7.228], [10.324, 7.706, 12.718], [8.602, 1.874, 5.639], [4.015, 3.607, 10.068], [1.222, 7.476, 7.902], [6.362, 3.542, 5.579], [3.753, 7.246, 7.003], [2.174, 0.802, 6.793], [5.823, 6.131, 11.22], [5.979, 4.816, 6.508], [10.334, 9.829, 8.388], [5.356, 10.391, 7.678], [4.13, 4.898, 9.105], [1.809, 9.721, 6.765], [2.172, 3.66, 15.083], [4.17, 3.624, 11.697], [3.577, 0.885, 5.972], [9.442, 1.006, 10.373], [4.979, 4.935, 12.187], [9.397, 8.898, 12.201], [8.545, 7.534, 8.358], [8.109, 5.958, 22.336], [9.902, 6.069, 16.88], [2.857, 7.077, 22.633], [4.668, 4.982, 18.419], [1.187, 2.163, 18.53], [9.859, 1.826, 22.634], [8.127, 7.44, 18.558], [8.107, 8.484, 22.144], [1.371, 9.802, 15.291], [4.607, 4.494, 23.733], [4.599, 3.237, 22.15], [6.358, 8.45, 24.096], [2.857, 1.828, 22.634], [6.904, 10.387, 16.933], [6.36, 7.076, 22.628], [4.607, 9.743, 23.731], [2.86, 5.643, 24.163], [2.013, 4.797, 17.098], [2.943, 7.401, 20.379], [1.104, 8.484, 22.147], [6.383, 6.054, 18.807], [2.783, 0.797, 18.586], [4.545, 3.5, 19.939], [6.361, 5.642, 24.157], [1.106, 3.234, 22.152], [6.462, 9.88, 19.888], [6.191, 0.89, 18.527], [6.359, 1.826, 22.633], [9.858, 3.199, 24.105], [2.855, 8.45, 24.102], [6.358, 0.39, 24.16], [2.859, 0.392, 24.161], [4.607, 0.711, 22.341], [8.107, 3.234, 22.149], [6.311, 4.551, 20.266], [9.69, 6.111, 18.847], [8.045, 3.348, 19.97], [1.145, 3.323, 20.117], [4.57, 8.871, 20.071], [9.706, 9.773, 19.865], [2.828, 9.934, 20.222], [1.108, 9.739, 23.732], [8.108, 9.738, 23.73], [9.859, 0.389, 24.161], [4.537, 2.123, 18.413], [2.65, 4.629, 19.83], [6.407, 7.316, 20.54], [8.084, 8.661, 20.129], [9.84, 7.338, 20.543], [8.109, 0.709, 22.343], [3.109, 6.322, 18.557], [8.316, 6.686, 15.92], [9.857, 8.447, 24.099], [1.091, 8.699, 19.969], [10.035, 4.523, 19.969], [8.11, 4.492, 23.73], [6.293, 2.058, 20.425], [9.857, 5.641, 24.159], [4.831, 7.52, 18.632], [1.109, 4.491, 23.736], [2.904, 2.086, 20.478], [6.357, 3.202, 24.101], [1.227, 9.862, 18.315], [1.109, 0.708, 22.342], [1.11, 5.956, 22.343], [2.857, 3.201, 24.106], [9.86, 7.075, 22.63], [4.599, 8.486, 22.147], [9.809, 2.072, 20.487], [4.607, 5.96, 22.342], [4.464, 10.053, 18.225], [1.063, 7.11, 18.619], [2.227, 0.93, 16.511], [0.967, 7.884, 16.329], [6.913, 4.883, 10.62], [7.904, 3.531, 12.137], [6.431, 6.703, 16.697], [6.077, 8.994, 14.587], [7.648, 1.917, 14.346], [7.818, 4.053, 11.04], [7.959, 1.985, 18.447], [3.096, 7.401, 16.824], [8.033, 4.85, 18.504], [10.474, 0.774, 16.204], [7.089, 4.089, 14.941], [5.037, 8.444, 16.526], [1.035, 6.615, 14.723], [9.098, 8.475, 15.878], [2.091, 4.25, 16.06], [7.376, 3.035, 14.577], [1.199, 0.344, 15.985], [8.061, 10.135, 15.115], [9.933, 0.911, 18.431], [8.918, 6.095, 14.177]]}, "run_times": ["melt and quench of 2 cells with the learned potential PET-MAD, 64 runs (166 atoms): 2,106 to 6,745 s each on 4 vCPUs (AMD EPYC, Intel Xeon).", "r²SCAN relaxation, 125 runs (166 atoms): 161 to 999 s each on 16 vCPUs (AMD EPYC, Intel Xeon).", "HSE06 single point, 4 runs (166 atoms): 435 to 1,223 s each on 16 vCPUs (AMD EPYC, Intel Xeon)."]}